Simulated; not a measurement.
{"formula": "Pd2BiAs", "space_group": "R-3m", "property": "optical response and colour of a metal", "method": {"name": "r²SCAN", "program": "dft", "known_error": "In our tests on 21 metals, its reflectance near 633 nm missed the measured one by 4 percentage points in the median, but by 19 to 28 in copper, TiN and AuAl₂, and in an earlier test by 38 in VN."}, "notes": ["The spectrum is that of independent particles, without local fields or spin–orbit coupling. The free electrons' damping isn't calculated, but taken as 0.1 eV. The transitions between bands are smeared by 0.1 eV, and their lifetimes, which would smooth peaks and dips, are left out.", "A reflectance is a flat surface's at normal incidence, and the colour is that of its mirror reflection in daylight. They and ε are means over polarisations. The film is free-standing and has that mean ε, and the sunlight is AM1.5G. The sphere is far smaller than the wavelength, and a value for a range is a mean over photon energy.", "The lowest plasmon is taken as the first energy at which ε₁ rises through zero with an ε₂ under 2, or under 5 if that zero is sharp. The strongest peak of energy loss can lie far higher. Over 8 eV ε₁ often grazes zero, so the plasmon can be many eV wide, and another zero could have counted. Its energy hasn't been tested against measurement."], "values": {"unscreened_plasma_energy_of_free_electrons_eV": 5.67, "least_unscreened_plasma_energy_over_polarisations_eV": 5.34, "polarisation_of_plasmon_and_onset": "none, as they are those of the mean ε", "lowest_plasmon_eV": 9.97, "interband_onset_eV": null, "reflectance_percent": {"450 nm": 56, "550 nm": 62, "633 nm": 69, "650 nm": 69}, "permittivity_at_633_nm": {"ε1": -13, "ε2": 22}, "interband_ε2": {"0.5 eV": 50, "0.75 eV": 36, "1 eV": 25, "1.25 eV": 34, "1.5 eV": 41, "2 eV": 21, "3 eV": 13, "5 eV": 9.4}, "plasmonic_quality_−ε1/ε2_at_633_nm": 0.6, "colour_CIELAB": {"L*": 83, "a*": 4, "b*": 6, "C*": 7}, "sunlight_absorbed_by_an_opaque_piece_percent": 35, "daylight_through_a_10_nm_film_percent": 24, "width_of_hyperbolic_range_eV": 0.0, "absorption_of_a_small_sphere_in_water_um2_per_um3": {"400 to 700 nm": 16, "700 to 1350 nm": 3.9}, "mean_interband_ε2_from_800_to_2500_nm": 35}, "structure": {"cell": {"a": 4.18, "c": 15.753}, "sites": [["Pd", "6c", 0, 0, 0.2174], ["Bi", "3a", 0, 0, 0], ["As", "3b", 0, 0, 0.5]], "relaxed_in": "r²SCAN", "starting_structure": "a calculated one from the Alexandria database"}, "ground_state": {"method": "r²SCAN", "program": "dft", "energy_above_hull_meV_per_atom": 124, "magnetic_order": "none"}, "notes_on_the_results": {"notes": ["The free electrons' plasma energy is 5.67 eV (5.8 across c and 5.3 along c). The mean ε₁ first rises through zero at 1.14 eV, but with an ε₂ of 29 that is too damped to count as a plasmon. The lowest zero that is sharp, or has little loss, is the plasmon at 9.97 eV.", "Up to 8 eV, the mean ε₂ of the transitions between bands has local peaks of 41 at 1.5 eV and 11 at 4.6 eV. It is already over 1 at 0.3 eV, the lowest energy that is looked at, so no onset is given. A clear window, in which it stays under 1 just above the plasmon, is looked for only where the plasmon lies under 5 eV.", "The absorption of a small sphere of it in water has no strong, clear peak between 0.5 and 5 eV, but rises to 54 μm² per μm³ by 5 eV. The sphere's plasmon needs ε₁ near −3.5 and a small ε₂.", "From 1.10 eV to 1.15 eV, ε₁ is negative for one polarisation and positive for another. But to count as hyperbolic it has to be larger in size than ε₂ in both, and no such range is 0.05 eV wide. Within that stretch it comes nearest at 1.13 eV, where ε is −2.0 + 28i across c and 2.7 + 30i along c.", "The remaining notes are on the crystal's structure and ground state.", "Another structure of this formula, one from Alexandria in space group P2_1/c, lies 98 meV per atom below the crystal."]}, "run_times": {"this_property": ["r²SCAN single point with independent-particle optics (4 atoms, 864 k-points, 68 bands, k·p interpolation between the k-points): 59 s on 4 vCPUs (Intel Xeon)."]}}